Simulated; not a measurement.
{"formula": "Zn4Si2O7(OH)2·H2O", "space_group": "Imm2", "property": "Bader charges", "method": {"name": "r²SCAN, with Bader's analysis of the density", "program": "our DFT code", "known_error": "In our tests on over 100 crystals, our DFT code's and VASP's mean charges of an element differed by 0.01 e in the median, and by about 0.3 e at most, in perchlorates, where our DFT code's match a calculation with all the electrons."}, "notes": ["Sites are numbered by element in the order of the structure's list, and are given only where an element's atoms differ by 0.05 e or more.", "A Bader charge is not an oxidation state: in a salt it's usually smaller, and in an alloy it also counts how the atoms share the space.", "Our own script averages the atoms' charges, and gives any maximum of the density on a bond between two like atoms of a non-metal or metalloid to those atoms.", "The remaining notes are on the crystal's structure and ground state.", "The gap in r²SCAN is typically 20 to 30% too narrow, by our tests."], "values": {"mean_charges_e": {"Zn": 1.37, "H": 0.6, "Si": 3.33, "O": -1.45}, "charges_of_unlike_sites_e": {"O1": -1.7, "O2": -1.23, "O3": -1.26, "O4": -1.52, "O5": -1.52}, "mean_basin_volumes_Å3": {"Zn": 10.9, "H": 2.4, "Si": 2.8, "O": 17.1}}, "structure": {"cell": {"a": 8.423, "b": 10.719, "c": 5.089}, "sites": [["Zn", "8e", 0.2029, 0.1623, 0], ["H", "4c", 0.3778, 0, 0.1736], ["H", "4c", 0.411, 0, 0.6481], ["Si", "4d", 0, 0.1465, 0.507], ["O", "2a", 0, 0, 0.5937], ["O", "2b", 0, 0.5, 0.0269], ["O", "4c", 0.3042, 0, 0.0276], ["O", "4d", 0, 0.165, 0.191], ["O", "8e", 0.1599, 0.2061, 0.6343]], "relaxed_in": "r²SCAN", "starting_structure": "a measured one from the Crystallography Open Database"}, "ground_state": {"method": "r²SCAN", "program": "our DFT code", "energy_above_hull_meV_per_atom": 14, "magnetic_order": "none"}, "run_times": {"this_property": ["Our DFT code, r²SCAN single point with Bader charges (20 atoms, 192 k-points): 36 s on 4 vCPUs (AMD EPYC)."]}}